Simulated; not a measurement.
{"formula": "ScFeCoP2", "space_group": "I-4m2", "property": "relaxed structure and formation energy", "method": {"name": "r²SCAN", "program": "dft", "known_error": "On compounds other than oxides and halides in our tests, it missed measured formation enthalpies by 0.06 eV per atom and volumes by 1.6% on average. Its competing phases and elements may have used any of our builds. Put on one zero, their energies agreed within 0.13 meV per atom in nine of ten, but about one magnetic run in fifty ended in another state."}, "notes": ["A learned potential took the relaxation's first steps, and DFT finished it. No distortion of lower symmetry was looked for, except any that an order of spins or orbitals brings, so the crystal may be unstable against one.", "The hull is built from a list of measured and predicted phases of these elements, in the same method. Most of those were relaxed by a learned potential and then loosely by DFT, which in a few left the potential's cell as it was.", "In our tests the cohesive energies of 22 transition metals missed by 0.4 eV per atom on average, and a compound carries its elements' errors in proportion.", "The states at the Fermi level are averaged over about 0.1 eV.", "Our list of phases has no other structure of this formula, so none was compared.", "r²SCAN puts the magnetic metals Cr, Fe and Co too low in energy beside many of their compounds, so one that has been made can seem unstable, most of all where that element is among its competing phases. In our tests, the formation energies of CoSb, Co₂P, Zr₂Co, HfCo₂, FeGe, FeSi and Cr₃Si lay about 0.1 to 0.2 eV per atom above measured ones, but those of Pt's alloys with Cr or Fe (CrPt₃, FePt, FePt₃ and Fe₃Pt) lay about as far below."], "structure": {"cell": {"a": 3.679, "c": 9.228}, "sites": [["Sc", "2a", 0, 0, 0], ["Fe", "2c", 0, 0.5, 0.25], ["Co", "2d", 0, 0.5, 0.75], ["P", "4e", 0, 0, 0.3776]], "relaxed_in": "r²SCAN", "before_relaxation": {"source": "a calculated one from the Alexandria database", "space_group": "I-4m2", "cell": {"a": 3.706, "c": 9.282}, "sites": [["Sc", "2a", 0, 0, 0], ["Fe", "2c", 0, 0.5, 0.25], ["Co", "2d", 0, 0.5, 0.75], ["P", "4e", 0, 0, 0.3783]]}}, "values": {"formation_energy_eV_per_atom": -0.902, "energy_above_hull_meV_per_atom": 37, "cohesive_energy_eV_per_atom": 4.94, "band_gap_eV": 0.0, "states_at_fermi_level_per_eV_per_atom": 0.45, "unenhanced_sommerfeld_coefficient_mJ_per_K2_per_mol_of_atoms": 1.05, "density_g_per_cm3": 5.89, "volume_Å3_per_atom": 12.49, "magnetic_order": "none", "dimensions_of_bonding": 3, "is_polar": false, "nearest_neighbours_Å": {"Co–P": 2.18, "Fe–P": 2.18, "Sc–P": 2.84}, "neighbours": {"Sc": "8 P at 2.84 Å, 4 Fe at 2.95 Å, 4 Co at 2.95 Å and 4 Sc at 3.68 Å [2 more P at 3.48 Å]", "Fe": "4 P at 2.18 Å, 4 Co at 2.60 Å and 4 Sc at 2.95 Å [FeP₄ tetrahedron, angles 107 to 115°]", "Co": "4 P at 2.18 Å, 4 Fe at 2.60 Å and 4 Sc at 2.95 Å [CoP₄ tetrahedron, angles 107 to 115°]", "P": "2 Fe at 2.18 Å, 2 Co at 2.18 Å, 1 P at 2.26 Å and 4 Sc at 2.84 Å"}, "shortest_distances_of_other_pairs_Å": {"Fe–Fe": 3.68, "Co–Co": 3.68}, "lowest_mixture_of_other_formulas": [{"formula": "ScCo5P3", "space_group": "Pnma", "share_of_atoms": 0.36, "formation_energy_eV_per_atom": -0.786, "structure_is_from": "the Materials Project"}, {"formula": "ScP", "space_group": "Fm-3m", "share_of_atoms": 0.32, "formation_energy_eV_per_atom": -1.693, "structure_is_from": "the Materials Project"}, {"formula": "FeP", "space_group": "Pnma", "share_of_atoms": 0.16, "formation_energy_eV_per_atom": -0.45, "structure_is_from": "the Materials Project"}, {"formula": "Fe3P", "space_group": "I-4", "share_of_atoms": 0.16, "formation_energy_eV_per_atom": -0.264, "structure_is_from": "the Materials Project"}], "energy_above_that_mixture_meV_per_atom": 37}, "notes_on_the_results": {"notes": ["Through its 8 P, Sc shares faces with 4 Sc, edges with 4 Sc, 4 Fe and 4 Co, and corners with 8 Fe and 8 Co. Through its 4 P, Fe shares edges with 4 Sc and 4 Co, and corners with 8 Sc and 4 Fe (Fe–P–Fe 115°). Through its 4 P, Co shares edges with 4 Sc and 4 Fe, and corners with 8 Sc and 4 Co (Co–P–Co 115°).", "The formation energy is relative to hcp Sc (ferromagnetic in r²SCAN, unlike the real metal; the moments lower that metal by about 40 meV per Sc atom), ferromagnetic bcc Fe, ferromagnetic fcc Co (lower in r²SCAN than its usual form) and black P (measured enthalpies usually start from red P or else from white P, which lies higher).", "No lower state came from starting with parallel or opposed spins."]}, "run_times": {"relaxation_and_ground_state": ["The learned potential PET-OMat, first guess at the structure, which DFT may not use (5 atoms): 9 s on 4 vCPUs (AMD EPYC).", "r²SCAN single point, 22 runs: from 7 s (5 atoms, 512 k-points, light settings) to 39 s (10 atoms, 256 k-points, spin-polarised, light settings) on 4 vCPUs (AMD EPYC), summing to 8.0 min.", "r²SCAN single point, 6 runs (spin-polarised): from 14 s (10 atoms, 288 k-points, light settings) to 25 s (10 atoms, 800 k-points) on 16 vCPUs (AMD EPYC), summing to 2.1 min.", "r²SCAN relaxation, 3 runs (5 atoms): from 12 s (576 k-points, 5 steps) to 41 s (512 k-points, spin-polarised, 10 steps) on 4 vCPUs (AMD EPYC), summing to 88 s.", "r²SCAN relaxation, 2 runs (10 atoms, 256 k-points, spin-polarised): 50 s (13 steps) and 61 s (11 steps) on 16 vCPUs (AMD EPYC).", "r²SCAN single point with band energies (5 atoms, 864 k-points, bands at 336 k-points): 17 s on 4 vCPUs (AMD EPYC).", "Together these used 1.7 vCPU-hours."]}}